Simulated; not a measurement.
{"formula": "Ba2SbSe3", "space_group": "Immm", "property": "Bader charges", "method": {"name": "r²SCAN+rVV10, with Bader's analysis of the density", "program": "our DFT code", "known_error": "In our tests on over 100 crystals, our DFT code's and VASP's mean charges of an element differed by 0.01 e in the median, and by about 0.3 e at most, in perchlorates, where our DFT code's match a calculation with all the electrons."}, "notes": ["Sites are numbered by element in the order of the structure's list, and are given only where an element's atoms differ by 0.05 e or more.", "A Bader charge is not an oxidation state: in a salt it's usually smaller, and in an alloy it also counts how the atoms share the space.", "Our own script averages the atoms' charges, and gives any maximum of the density on a bond between two like atoms of a non-metal or metalloid to those atoms.", "Electrons between the atoms, as in an electride, count as an atom's unless the density has a maximum there.", "The values leave out spin–orbit coupling."], "structure": {"cell": {"a": 4.215, "b": 5.366, "c": 17.257}, "sites": [["Ba", "4i", 0, 0, 0.3521], ["Sb", "2a", 0, 0, 0], ["Se", "2d", 0.5, 0, 0.5], ["Se", "4i", 0, 0, 0.165]], "relaxed_in": "r²SCAN+rVV10", "starting_structure": "a calculated one from the Alexandria database"}, "values": {"mean_charges_e": {"Ba": 1.45, "Sb": 0.59, "Se": -1.16}, "charges_of_unlike_sites_e": {"Se1": -1.03, "Se2": -1.23}, "mean_basin_volumes_Å3": {"Ba": 28.0, "Sb": 30.6, "Se": 36.2}}, "ground_state": {"method": "r²SCAN+rVV10", "program": "our DFT code", "energy_above_hull_meV_per_atom": 99, "magnetic_order": "none"}, "run_times": {"this_property": ["Our DFT code, r²SCAN+rVV10 single point with Bader charges (6 atoms, 480 k-points): 34 s on 4 vCPUs (Intel Xeon)."]}}